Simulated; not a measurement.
{"formula": "CsKF3", "space_group": "P2_1/m", "property": "refractive index and optical absorption", "method": {"name": "r²SCAN by independent particles, moved to HSE06's gap, without excitons, local fields, phonons or spin–orbit coupling", "program": "dft", "known_error": "We have no test on magnets, and in our tests on 54 other crystals with direct gaps over 1.2 eV, it missed the refractive index measured below the gap by 3% on average."}, "notes": ["The onsets share the error of HSE06's gap. We have no test on such magnets, and in our tests on 44 magnetic insulators of 3d metals HSE06 missed the measured gap by 0.7 eV on average.", "Coordinates of k are in the reciprocal axes of the conventional cell.", "The remaining notes are on the crystal's structure and ground state.", "Where the moments lie on non-metals, the gap in r²SCAN can be far narrower than a hybrid functional's.", "r²SCAN can choose the wrong magnetic order, or give one to a crystal that really has none."], "caution": "Some of these results are doubtful; see the notes after them.", "values": {"refractive_index_at_long_wavelengths": 1.53, "electronic_permittivity": 2.36, "refractive_index_at_589_nm": 1.57, "refractive_index_at_589_nm_by_polarisation": {"along b": 1.43, "at 47° from a": 1.45, "at 38° from c": 1.82}, "birefringence_at_long_wavelengths": 0.296, "birefringence_at_589_nm": 0.388, "abbe_number": 13, "onset_of_direct_absorption_at_1_per_μm_eV": 3.24, "onset_above_band_gap_eV": 0.0, "onset_of_direct_absorption_at_10_per_μm_eV": 3.28, "direct_absorption_at_589_nm_per_μm": 0, "efficiency_of_an_ideal_solar_cell_0.5_μm_thick_by_direct_absorption_percent": 2.0}, "structure": {"cell": {"a": 4.212, "b": 5.571, "c": 8.984, "beta": 98.95}, "sites": [["Cs", "2e", 0.1518, 0.25, 0.1502], ["K", "2e", 0.2847, 0.25, 0.5842], ["F", "2e", 0.5372, 0.25, 0.8986], ["F", "2e", 0.7222, 0.25, 0.3958], ["F", "2e", 0.8484, 0.25, 0.7589]], "relaxed_in": "r²SCAN", "starting_structure": "a calculated one from the Alexandria database"}, "ground_state": {"method": "r²SCAN", "program": "dft", "energy_above_hull_meV_per_atom": 37, "magnetic_order": "ferromagnetic", "kind_of_order_is_decided_in_this_method": false}, "notes_on_the_results": {"notes": ["Every transition is moved up by 1.77 eV, which makes the least direct gap 3.24 eV, as in HSE06. That is also its band gap.", "The transition across r²SCAN's least direct gap, at the zone-boundary point k = (0.5, 0, 0), is weak: its Kane energy 2|p|²/m is 0.03 eV, as a mean over polarisations. Several states lie at each end, and the Kane energy is summed over those at one end. The first transition at that point whose mean Kane energy is 1 eV or more lies 2.12 eV higher. But absorption is strong just above that gap, so the transition across the least direct gap doesn't describe the edge.", "The polarisations' onsets lie close together: their spread, from where one reaches 1 per μm to where all do, is 0.06 eV.", "Up to 10 eV, the mean ε₂, smoothed by 0.1 eV, has peaks of 2.2 at 3.4 eV, 0.15 at 4.2 eV and 4.1 at 5.6 eV.", "The mean indices, the absorption, its onsets and the efficiency are from n and k averaged over the three principal polarisations, whose permittivities are the eigenvalues of the complex tensor. The electronic permittivity is the mean of those eigenvalues in the static limit, and so needn't be the mean index squared.", "At photon energies where a polarisation has a negative ε₁ and an ε₂ under 0.05, it reflects light and hardly absorbs it, so its k counts as zero in the absorption, the onsets and the efficiency.", "The shift exceeds the gap that it corrects, so the strength of the absorption near the edge is uncertain. Where that absorption is strong, the index is uncertain too, even at long wavelengths. In a magnet one shift for all transitions is crude, and those within an ion's own shell, which colour many such crystals, are missing.", "The remaining notes are on the crystal's structure and ground state.", "The crystal's relaxation began in space group Cmcm with 10 atoms in the primitive cell, and didn't keep that symmetry.", "The magnetic order is undecided, since the lowest states are too close to rank with confidence."]}, "run_times": {"this_property": ["HSE06 single point with band energies (10 atoms, 36 k-points, bands at 7 k-points, spin-polarised): 33 s on 16 vCPUs (Intel Xeon).", "r²SCAN single point with independent-particle optics (10 atoms, 210 k-points, 105-point k-mesh for the optics, 81 bands, k·p interpolation between the k-points, spin-polarised): 25 s on 16 vCPUs (Intel Xeon).", "r²SCAN single point with independent-particle optics (10 atoms, 210 k-points, 1 k-point for the optics, 15 empty bands, spin-polarised): 38 s on 16 vCPUs (Intel Xeon).", "Together these used 26 vCPU-minutes."]}}